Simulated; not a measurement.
{"formula": "Ag2CdSnS4", "space_group": "Pc", "property": "electronic permittivity and Born charges", "method": {"name": "HSE06 perturbation theory, with the ions held, on the structure from r²SCAN+rVV10", "program": "dft", "known_error": "In our tests of HSE06 on 19 crystals without moments, the electronic permittivity was typically 2% from the measured one, and at worst 35% too low."}, "notes": ["The indices and the reflectance, at normal incidence, hold well below the gap and above the vibrations, and the polarisability is by Clausius and Mossotti's relation. A single permittivity is a mean over directions, and the single index and the reflectance follow from the mean electronic permittivity. The principal indices are listed lowest first, and the birefringence is their spread.", "Tensors have x along a and y in the plane of a and b, and a Born tensor is that of the atom at its site's listed position, with a row for each direction of the field. An element's sites are numbered in the structure's order.", "The structure's stability wasn't tested in HSE06.", "The values leave out spin–orbit coupling.", "The remaining notes are on the crystal's structure and ground state.", "r²SCAN+rVV10 puts Cu's and Ag's filled d levels too high, so such a compound's gap is typically 0.6 to 1.1 eV too narrow, and can close."], "caution": "Some of these results are doubtful; see the notes after them.", "values": {"electronic_permittivity": 5.89, "refractive_index": 2.43, "principal_refractive_indices": [2.411, 2.417, 2.455], "birefringence": 0.044, "reflectance_below_the_gap": 0.173, "electronic_polarisability_Å3_per_formula_unit": 28.7, "electronic_permittivity_tensor": [[6.03, 0, 0], [0, 5.81, 0], [0, 0, 5.84]], "born_charges_e": [{"site": "Ag1", "mean": 1.08, "tensor": [[1.12, 0.01, 0.02], [0.01, 0.94, -0.02], [0.01, -0.03, 1.19]]}, {"site": "Ag2", "mean": 1.07, "tensor": [[1.12, 0.01, -0.03], [-0.01, 1.11, -0.03], [0, -0.06, 0.99]]}, {"site": "Cd", "mean": 2.26, "tensor": [[2.33, 0.12, -0.21], [-0.04, 2.38, 0.23], [0.22, -0.12, 2.08]]}, {"site": "Sn", "mean": 3.07, "tensor": [[3.22, -0.02, 0.05], [0.09, 2.9, 0.08], [-0.1, -0.07, 3.07]]}, {"site": "S1", "mean": -1.9, "tensor": [[-2.15, 0.14, -0.4], [0.18, -1.47, 0.29], [-0.48, 0.39, -2.08]]}, {"site": "S2", "mean": -1.84, "tensor": [[-1.53, 0.18, -0.08], [0.2, -2.41, -0.37], [-0.13, -0.28, -1.57]]}, {"site": "S3", "mean": -1.89, "tensor": [[-1.51, 0.01, 0.28], [-0.01, -2.1, -0.41], [0.22, -0.58, -2.05]]}, {"site": "S4", "mean": -1.86, "tensor": [[-2.6, -0.16, 0.36], [-0.11, -1.36, 0.14], [0.27, 0.19, -1.63]]}]}, "structure": {"cell": {"a": 6.73, "b": 7.037, "c": 10.608, "beta": 129.5}, "sites": [["Ag", "2a", 0, 0.1566, 0], ["Ag", "2a", 0.2629, 0.3293, 0.7515], ["Cd", "2a", 0.7474, 0.324, 0.2448], ["Sn", "2a", 0.4981, 0.1742, 0.4981], ["S", "2a", 0.1353, 0.3306, 0.2552], ["S", "2a", 0.3736, 0.1474, 0.9961], ["S", "2a", 0.6271, 0.3324, 0.7421], ["S", "2a", 0.8579, 0.1781, 0.5]], "relaxed_in": "r²SCAN+rVV10", "starting_structure": "a calculated one from the Open Quantum Materials Database"}, "ground_state": {"method": "r²SCAN+rVV10", "program": "dft", "energy_above_hull_meV_per_atom": 6, "magnetic_order": "none"}, "notes_on_the_results": {"notes": ["Those differ slightly, which adds to the error of any difference between the runs, and can by itself fail a check.", "The field's k-mesh was a little too coarse. So HSE06's response is corrected by two thirds of the change that r²SCAN shows from that mesh to a converged one, since HSE06's electronic permittivity changed by about that share in our tests. Uncorrected, the mean electronic permittivity is 5.73.", "Where the gap without exact exchange is narrow or closed, as it is here, HSE06's electronic permittivity can be far off."]}, "run_times": {"this_property": ["HSE06 single point (16 atoms, 24 k-points): 51 s on 16 vCPUs (Intel Xeon).", "HSE06 DFPT permittivity and Born charges with their ground state (16 atoms, 24 k-points): 25 min on 32 vCPUs (Intel Xeon).", "r²SCAN DFPT permittivity and Born charges with their ground state (16 atoms, 24 k-points): 4.0 min on 16 vCPUs (Intel Xeon).", "r²SCAN DFPT permittivity and Born charges with their ground state (16 atoms, 72 k-points, 294-point k-mesh for the density and further k-points of its own for the field's response): 6.6 min on 16 vCPUs (AMD EPYC).", "Together these used 16 vCPU-hours."]}}